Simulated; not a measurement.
{"formula": "NaV2SbO8", "space_group": "C2/m", "property": "spin–orbit splittings at the band edges", "method": {"name": "r²SCAN with spin–orbit coupling", "program": "dft", "known_error": "In our tests on 11 semiconductors with no atom heavier than tellurium, r²SCAN's split-off energies were typically 5% under the measured ones (in Carrier and Wei, arXiv:cond-mat/0403409), while its gaps are usually too narrow, and its spin splittings have had only one test against measurement (Sakano et al., arXiv:1205.3005)."}, "notes": ["The bands, and so the gap, were made self-consistent with spin–orbit coupling, with no atom moved.", "The crystal has an inversion, which with time reversal keeps every level twofold, so no band's spins are split.", "Coordinates of k are in the reciprocal axes of the conventional cell.", "The remaining notes are on the crystal's structure and ground state.", "In a chromate or an alkali metal's vanadate, the gap in r²SCAN can be too wide, as four were by 15 to 23% in our tests."], "values": {"r²SCAN_gap_without_the_coupling_eV": 3.06, "r²SCAN_gap_with_the_coupling_eV": 3.06, "valence_top_at": "zone-boundary point k = (0, 0, 0.5)", "conduction_bottom_at": "near k = (0, 0.61, 0)", "valence_spin_splitting_meV": 0, "valence_spin_splitting_coefficient_α_eV_Å": 0, "conduction_spin_splitting_meV": 0, "conduction_spin_splitting_coefficient_α_eV_Å": 0}, "structure": {"cell": {"a": 8.608, "b": 5.671, "c": 6.893, "beta": 90.65}, "sites": [["Na", "2a", 0, 0, 0], ["V", "4i", 0.3602, 0, 0.2736], ["Sb", "2c", 0, 0, 0.5], ["O", "4i", 0.226, 0, 0.4564], ["O", "4i", 0.2772, 0, 0.0648], ["O", "8j", 0.026, 0.2397, 0.7056]], "relaxed_in": "r²SCAN", "starting_structure": "a guess, made by putting other elements into another crystal's structure, and relaxing or resizing it with learned potentials"}, "ground_state": {"method": "r²SCAN", "program": "dft", "energy_above_hull_meV_per_atom": 0, "magnetic_order": "none"}, "notes_on_the_results": {"notes": ["Without the coupling, neither edge is a threefold level that lies clear of the other bands, so no split-off energy is given."]}, "run_times": {"this_property": ["r²SCAN+SOC single point with band energies (12 atoms, 64 k-points, with a search for the band edges over many further k-points): 6 s on 16 vCPUs (AMD EPYC)."]}}